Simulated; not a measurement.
{"formula": "Sr2ScBi2", "space_group": "Ibam", "property": "orbital make-up of the electronic states", "method": {"name": "r²SCAN+rVV10, with Löwdin's projections of the states", "program": "our DFT code", "known_error": "In our tests on 61 crystals, our DFT code and VASP agreed within 0.05 eV on a centre and 1 point on a share nine times in ten, but another choice of orbitals often changes a share by 10 to 60% of itself, and typically moves a centre by 0.1 eV, or by 0.3 for an early metal's d and 0.7 for a metal's p."}, "notes": ["Our DFT code projects the states on free atoms' orbitals, made orthogonal by Löwdin's method, and our own script averages over energy, so counts and shares are approximate.", "A shell's centre is the mean energy of the middle 80% of its filled states, over all its element's atoms, and its marks are the means around their 10% and 90% points. Its count includes its share of the bonds, so a formally empty shell has one too.", "Energies are from the valence-band top, and states are counted down to −17 eV. A shell may have gaps between its marks, so its centre is a mean and needn't be a level. Weight in a distant band can pull a mark far out, and the centre too.", "The shares of the highest filled and the lowest empty state are means over any states that are degenerate with them. Those within 0.3 eV can differ, since a flatter band nearby can outweigh that state.", "The rest of the states lies in shells that aren't named, such as most elements' outer s, or in no orbital, as between the atoms. Most metals' empty p shells aren't projected on, so their neighbours' counts and shares take in part of that weight.", "The empty d shell of Sr is projected on for the shares, and not for the counts.", "The d shells of Sr and Sc are wide enough to take in part of the neighbours' states, so their weight in the filled states can be too high.", "These states are calculated without spin–orbit coupling, which would split Bi 6p.", "The remaining notes are on the crystal's structure and ground state.", "Without spin–orbit coupling, the gap in r²SCAN+rVV10 of a compound of Pb, Bi or Po can be far wider than the real one, as it is in PbTe and Bi₂Te₃.", "r²SCAN+rVV10 can choose the wrong magnetic order, or give one to a crystal that really has none."], "values": {"filled_shells": {"Sc 3d": {"electrons_per_atom": 1.9, "centre_eV": -1.48, "lower_mark_eV": -4.6, "upper_mark_eV": -0.1}, "Bi 6s": {"electrons_per_atom": 1.8, "centre_eV": -10.93, "lower_mark_eV": -11.2, "upper_mark_eV": -10.7}, "Bi 6p": {"electrons_per_atom": 4.6, "centre_eV": -2.35, "lower_mark_eV": -3.5, "upper_mark_eV": -1.6}}, "shares_within_0.3_eV_of_the_valence_band_top_percent": {"Sc 3d": 69, "Sr 4d": 17, "Bi 6p": 4, "the rest": 10}, "shares_within_0.3_eV_of_the_conduction_band_bottom_percent": {"Sc 3d": 42, "Sr 4d": 37, "Bi 6p": 7, "Bi 6s": 1, "the rest": 13}, "shares_of_the_highest_filled_state_percent": {"Sc 3d": 72, "Sr 4d": 14, "Bi 6p": 2, "the rest": 11}, "shares_of_the_lowest_empty_state_percent": {"Sr 4d": 70, "Sc 3d": 26, "Bi 6p": 1, "the rest": 3}}, "structure": {"cell": {"a": 7.643, "b": 13.95, "c": 6.801}, "sites": [["Sr", "8j", 0.1767, 0.3546, 0], ["Sc", "4a", 0, 0, 0.25], ["Bi", "8j", 0.2351, 0.1151, 0]], "relaxed_in": "r²SCAN+rVV10", "starting_structure": "a calculated one from the Alexandria database"}, "ground_state": {"method": "r²SCAN+rVV10", "program": "our DFT code", "energy_above_hull_meV_per_atom": 62, "magnetic_order": "antiferromagnetic"}, "run_times": {"this_property": ["Our DFT code, r²SCAN+rVV10 single point with density of states, 2 runs (20 atoms, 60 k-points, 256-point k-mesh for the density of states, spin-polarised): 86 s to 1.9 min each on 16 vCPUs (AMD EPYC).", "Of these, the runs added for the analysis of the shells (methods run: r²SCAN+rVV10) used 30 vCPU-minutes.", "Of these, the runs added for the analysis of the band edges (methods run: r²SCAN+rVV10) used 23 vCPU-minutes.", "A calculation may also rest on runs that weren't added for it."]}}